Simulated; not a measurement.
{"material": "amorphous B₆₅Na₃₅ oxide", "nominal_atomic_percent": {"B": 30.23, "Na": 16.28, "O": 53.49}, "how_its_cells_were_made": "The learned potential PET-MAD-S 1.6 cooled 6 melts of about 100 atoms (starting temperature 2000 to 2500 K) at 56 to 69 K/ps, with its pressure corrected to DFT's, to 45% of their starting temperature, and then to 300 K in a few ps. VASP, in r²SCAN+rVV10 without spin, then relaxed each glass's atoms and volume at 0 K. Springs kept the hot anions from pairing. So fast a quench leaves more disorder than a real glass has, and the composition may really crystallise or unmix.", "caution": "Some of these results are doubtful; see the notes after them.", "cell": "Number 6 of 6. One cell's values scatter about the glass's.", "atoms_in_the_cell": {"B": 30, "Na": 16, "O": 53}, "structure": {"method": "A learned potential's quench, last relaxed in r²SCAN+rVV10 by our DFT code.", "cubic_cell_side_angstrom": 10.734, "positions_angstrom": {"B": [[4.18, 5.23, 6.45], [5.28, 1.39, 3.46], [1.79, 4.6, 8.86], [2.42, 7.22, 3.02], [6.31, 5.19, 9.85], [2.28, 8.17, 0.89], [7.99, 1.14, 5.65], [8.28, 3.11, 4.49], [9.39, 6.68, 8.24], [0.02, 4.21, 10.39], [0.11, 2.04, 0.66], [5.58, 4.04, 1.23], [2.09, 10.13, 5.58], [4.05, 9.52, 6.79], [3.72, 3.21, 2.82], [7.03, 7.59, 10.34], [3.84, 7.22, 7.75], [6.88, 7.29, 2.04], [1.63, 1.68, 5.01], [2.08, 4.94, 3.29], [1.72, 10.18, 10.25], [2.98, 6.39, 9.91], [5.83, 10.65, 5.33], [1.89, 10.15, 7.9], [2.49, 3.3, 6.8], [8.9, 0.86, 1.06], [1.25, 2.79, 2.82], [7.95, 9.44, 5.62], [4.41, 8.06, 1.98], [7.22, 2.3, 2.18]], "Na": [[9.16, 9.21, 10.67], [2.96, 2.52, 0.1], [6.94, 9.98, 2.66], [9.98, 9.45, 7.5], [0.02, 6.74, 0.18], [8.24, 3.16, 10.02], [8.62, 4.91, 2.26], [4.69, 9.51, 9.83], [5.34, 7.56, 4.83], [4.61, 1.97, 6.05], [9.96, 0.81, 3.65], [6.83, 7.85, 7.7], [2.57, 0.03, 2.3], [8.71, 6.42, 5.1], [5.88, 4.76, 3.93], [7.29, 4.43, 6.92]], "O": [[3.34, 4.47, 3.44], [9.69, 4.61, 0.3], [5.76, 8.19, 1.91], [2.39, 6.76, 0.33], [1.77, 0.33, 4.61], [6.97, 8.83, 9.88], [1.81, 6.24, 3.73], [0.7, 3.0, 10.57], [8.69, 2.31, 5.61], [8.46, 8.37, 6.17], [8.93, 10.49, 1.8], [2.94, 5.07, 9.43], [7.95, 1.85, 1.03], [0.6, 5.02, 9.39], [8.69, 10.67, 5.7], [1.68, 8.04, 2.23], [4.65, 2.57, 3.79], [6.62, 6.53, 9.52], [1.09, 10.32, 8.97], [2.5, 0.35, 0.04], [3.18, 9.35, 5.57], [5.08, 10.45, 6.54], [3.59, 7.34, 9.11], [8.06, 4.39, 4.6], [1.08, 4.23, 2.7], [3.33, 6.16, 7.06], [8.99, 5.83, 7.42], [7.63, 7.23, 0.86], [3.82, 7.34, 3.01], [3.61, 3.93, 6.36], [7.19, 6.72, 3.18], [6.73, 3.66, 1.88], [6.16, 1.31, 2.44], [0.33, 1.99, 1.99], [1.23, 10.12, 6.67], [4.99, 0.24, 4.16], [3.66, 8.69, 1.04], [9.73, 7.63, 9.02], [6.71, 9.51, 5.0], [9.94, 1.16, 0.1], [3.24, 9.99, 7.95], [4.37, 3.51, 1.52], [5.64, 5.1, 0.35], [1.41, 8.93, 0.06], [2.6, 2.35, 2.52], [2.23, 2.07, 6.19], [5.39, 5.49, 6.01], [6.65, 1.14, 5.6], [8.14, 2.33, 3.34], [0.89, 2.49, 4.25], [4.61, 8.19, 7.15], [1.75, 3.66, 7.87], [6.57, 4.18, 9.06]]}}, "density": {"method": "The volume that VASP's r²SCAN+rVV10 gave after the learned potential's quench.", "known_error": "It was 4% from the measured density (root mean square) in 45 oxide glasses and dense films.", "g_per_cm3": 2.07}, "thermal_conductivity": {"method": "Calculated by the harmonic theory of Allen and Feldman, in r²SCAN+rVV10 without spin, by our plane-wave PAW DFT code. That relaxed the cell's atoms again at its volume, to 0.003 eV/Å, and found its force constants by perturbation theory, at 500 eV and Γ. They were interpolated to 4×4×4 wavevectors, with the long-ranged forces of the Born charges. A mode's diffusivity sums its couplings to the others by the heat flux, and we gave that sum's delta function a Gaussian's standard deviation of 1.7 meV, which is four spacings of the lower half of the modes. The modes have Bose–Einstein statistics, and the structure is frozen at every temperature. Anharmonicity, the long free paths of sound waves, any electrons' heat and a film's interfaces are left out.", "known_error": "It usually reads low, and it failed its check on films. For about 55 bulk oxide glasses at room temperature, it gave a median 0.8 of the measured value, and 0.65 to 1.1 for eight in ten. About a quarter of those were measured as diffusivities, which we multiplied by our own heat capacities. For 19 oxide and nitride films the median was 0.8 too, but that range was 0.5 to 1.6, and it predicted the changes between one laboratory's films no better than assuming none. In–Zn and In–Ga–Zn oxides read 0.45 to 0.75, and no oxide of Hf or Zr could be checked. Other temperatures are nearly unchecked, and the cold values can be much lower still, as Si₃N₄'s was at 100 K.", "cautions": ["Some of these results are doubtful; see the notes after them."], "at_300_k_w_per_m_k": 0.555, "along_x_y_and_z_at_300_k_w_per_m_k": [0.45, 0.642, 0.573], "by_temperature_w_per_m_k": {"100 K": 0.321, "150 K": 0.406, "200 K": 0.467, "250 K": 0.515, "300 K": 0.555, "400 K": 0.617, "500 K": 0.661, "600 K": 0.693}, "notes_on_the_results": {"cautions": ["In this cell, some interpolated modes away from Γ are imaginary, and are left out."]}}, "dielectric_response": {"method": "Perturbation theory in r²SCAN+rVV10 by our DFT code, on a shifted 2×2×2 mesh, with the ions' part from the harmonic modes at Γ. One soft mode can dominate that part in a cell.", "known_error": "These weren't themselves checked against measurements. In 356 oxide cells both constants were a median 2% above those of a method in VASP, whose static constant erred by about 25% against measured oxides. That one was 1.6 to 1.8 times too high for five of nine films with much La or Zr, and only 0.4 to 0.6 of the four highest measured constants, those of Nb₂O₅, SrTa₂O₆, LaLuO₃ and a bismuth borate.", "electronic_dielectric_constant": 2.14, "static_dielectric_constant": 5.62, "mean_born_charges_e": {"B": 2.04, "Na": 1.06, "O": -1.48}}, "notes_on_the_results": {"caution": ["In this cell, as last relaxed in r²SCAN+rVV10 by our DFT code, boron has only two neighbours within 2 Å at 1 of 30 sites. The learned potential's fast quench often leaves such atoms, which a real glass needn't have. In r²SCAN+rVV10, cells with them typically have a harmonic mode at 1,800 to 2,100 cm⁻¹, which cells without them lack."]}, "run_times": ["r²SCAN+rVV10 relaxation, perturbation theory with a field and Allen–Feldman sums in our DFT code (99 atoms): 391 s on 16 vCPUs (AMD EPYC)."]}